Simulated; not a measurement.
{"formula": "NiZn2Al6", "space_group": "P-62m", "property": "orbital make-up of the electronic states", "method": {"name": "r²SCAN, with Löwdin's projections of the states", "program": "our DFT code", "known_error": "In our tests on 61 crystals, our DFT code and VASP agreed within 0.05 eV on a centre and 1 point on a share nine times in ten, but another choice of orbitals often changes a share by 10 to 60% of itself, and typically moves a centre by 0.1 eV, or by 0.3 for an early metal's d and 0.7 for a metal's p."}, "notes": ["Our DFT code projects the states on free atoms' orbitals, made orthogonal by Löwdin's method, and our own script averages over energy, so counts and shares are approximate.", "A shell's centre is the mean energy of the middle 80% of its filled states, over all its element's atoms, and its marks are the means around their 10% and 90% points. Its count includes its share of the bonds, so a formally empty shell has one too.", "In our tests against measurement (in arXiv:1505.05245 and arXiv:2007.11150), r²SCAN put the d states of Zn and Cd 1.6 to 3.2 eV too high.", "Energies are from the Fermi level, and states are counted down to −12 eV, or −17 for Zn 3d and Al 3p. A shell may have gaps between its marks, so its centre is a mean and needn't be a level. Weight in a distant band can pull a mark far out, and the centre too.", "Densities of states are of both spins, and are converged to about 5%, except beside narrow peaks and in dips. Those at the Fermi level are averaged over about 0.1 eV, so beside a steep edge they take in its tail.", "The rest of the states lies in shells that aren't named, such as most elements' outer s, or in no orbital, as between the atoms. Most metals' empty p shells aren't projected on, so their neighbours' counts and shares take in part of that weight."], "values": {"filled_shells": {"Ni 3d": {"electrons_per_atom": 8.9, "centre_eV": -2.82, "lower_mark_eV": -4.0, "upper_mark_eV": -1.5}, "Zn 3d": {"electrons_per_atom": 9.9, "centre_eV": -8.03, "lower_mark_eV": -8.3, "upper_mark_eV": -7.6}, "Al 3p": {"electrons_per_atom": 2.3, "centre_eV": -4.31, "lower_mark_eV": -8.8, "upper_mark_eV": -0.8}}, "states_at_the_fermi_level_per_eV_per_atom": 0.25, "mean_states_per_eV_per_atom_in_ranges_from_the_fermi_level": {"−1.5 to 0 eV": 0.38, "−0.3 to 0 eV": 0.32, "0 to 0.3 eV": 0.26, "0 to 1.5 eV": 0.3}, "shares_at_the_fermi_level_percent": {"Al 3p": 56, "Ni 3d": 8, "Zn 3d": 1, "the rest": 35}, "states_at_the_fermi_level_per_eV_per_atom_of_its_element": {"Ni 3d": 0.18, "Zn 3d": 0.012, "Al 3p": 0.21}}, "structure": {"cell": {"a": 6.887, "c": 3.289}, "sites": [["Ni", "1a", 0, 0, 0], ["Zn", "2d", "1/3", "2/3", 0.5], ["Al", "3f", 0.3701, 0, 0], ["Al", "3g", 0.7391, 0, 0.5]], "relaxed_in": "r²SCAN", "starting_structure": "a calculated one from the Alexandria database"}, "ground_state": {"method": "r²SCAN", "program": "our DFT code", "energy_above_hull_meV_per_atom": 52, "magnetic_order": "none"}, "notes_on_the_results": {"notes": ["Within 1.5 eV of the Fermi level the density of states, per eV and atom and averaged over about 0.1 eV, is highest (0.46) at the lower end of that range. Within 1.5 eV of the Fermi level it is lowest (0.23) at +0.45 eV."]}, "run_times": {"this_property": ["Our DFT code, r²SCAN single point with density of states (9 atoms, 396 k-points, 2,420-point k-mesh for the density of states): 33 s on 4 vCPUs (AMD EPYC)."]}}